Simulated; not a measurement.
{"formula": "AlZr4Se8", "space_group": "F-43m", "property": "plasma frequency and Fermi velocity", "method": {"name": "r²SCAN", "program": "The DFT code and BoltzTraP2 26.3.1", "known_error": "In our tests on 28 metals, its plasma frequencies missed the measured ones by 13% in the median and were mostly too high, most of all in the magnets Fe and FeSn, at 1.7 and 2.6 times the measured."}, "notes": ["BoltzTraP2 interpolated the bands from 35 irreducible k-points. The sums over the Fermi surface are at 300 K, without spin–orbit coupling. The plasma frequency is Drude's, unscreened. All electrons are taken to have one mean free path λ, which isn't calculated. Correlations that make electrons heavier are left out."], "values": {"plasma_frequency_eV": 1.77, "rms_fermi_velocity_1e5_m_per_s": 2.84, "resistivity_times_mean_free_path_1e-16_ohm_m2": 46.2}, "structure": {"cell": {"a": 10.844}, "sites": [["Al", "4a", 0, 0, 0], ["Zr", "16e", 0.3888, 0.3888, 0.3888], ["Se", "16e", 0.1288, 0.1288, 0.1288], ["Se", "16e", 0.6315, 0.6315, 0.6315]], "relaxed_in": "r²SCAN", "starting_structure": "a calculated one, made by putting other elements into a structure from the Materials Project or the Crystallography Open Database and relaxing it with the learned potential PET-OMat"}, "ground_state": {"method": "r²SCAN", "program": "dft", "energy_above_hull_meV_per_atom": 25, "magnetic_order": "none"}, "notes_on_the_results": {"notes": ["On their own k-mesh, these sums have 0.36 states per eV and atom at the Fermi level."]}, "run_times": {"this_property": ["r²SCAN single point with band energies, 2 runs (13 atoms, 5×5×5 k-mesh): 22 s (bands at 16 k-points) and 33 s (bands at 35 k-points) on 4 vCPUs (AMD EPYC).", "r²SCAN single point with band energies (13 atoms, 5×5×5 k-mesh, bands at 320 k-points): 50 s on 16 vCPUs (AMD EPYC).", "BoltzTraP2, band interpolation and Boltzmann transport, 2 runs (13 atoms, 4 bands): 2 s (16 irreducible k-points) and 2 s (35 irreducible k-points) on 4 vCPUs (AMD EPYC).", "Together these used 17 vCPU-minutes."]}}